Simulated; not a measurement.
{"formula": "MgHf2In3", "space_group": "Cmmm", "property": "surface energy and work function", "of": {"face": "(1 1 0)", "terminations": ["In, with Hf at 0.67 Å beneath it as cut", "In, with In at 0.68 Å and Hf at 1.35 Å beneath it as cut"]}, "method": {"name": "r²SCAN on a slab", "program": "dft", "known_error": "In our r²SCAN tests, work functions were 0.2 eV too low on average and up to 0.7 (37 faces of 16 crystals), and five elements' mean surface energies within 21% of measurement; compounds' are untested."}, "notes": ["The surface stress is rough: in our test on one face of a metal, it went from 0.8 to 1.9 N/m with the mesh and the thickness.", "The cut breaks 18.8 Hf–In (3.06 to 3.07 Å), 12.5 Mg–In (3.06 to 3.13 Å), 9.4 In–In (3.03 to 3.22 Å) and 3.1 Hf–Hf (3.16 Å) bonds per nm², for the two new faces together.", "The slab's two sides differ, so its energy and stress are their means, and any pair of numbers is in the order of the terminations.", "The slab is bare and stoichiometric. A learned potential (PET-OMat) chose its cut and starting positions, from which r²SCAN relaxed it, with its middle held. A reconstruction may have been missed, and no other thickness was tried.", "The values leave out spin–orbit coupling."], "structure": {"cell": {"a": 4.195, "b": 13.65, "c": 4.467}, "sites": [["Mg", "2a", 0, 0, 0], ["Hf", "4j", 0, 0.1633, 0.5], ["In", "2c", 0.5, 0, 0.5], ["In", "4i", 0, 0.3301, 0]], "relaxed_in": "r²SCAN", "starting_structure": "a guess, made by putting other elements into another crystal's structure, and relaxing or resizing it with learned potentials", "slab": {"atoms": 24, "thickness_A": 16.0, "surface_cell": {"a": 4.47, "b": 7.14, "gamma": 90.0}}}, "values": {"mean_surface_energy_J_per_m2": 1.44, "work_function_eV": [4.17, 4.31], "mean_tensile_surface_stress_averaged_over_directions_N_per_m": 1.4, "outer_atoms_move_out_from_slab_middle_A": [{"In": -0.03}, {"In": -0.1}]}, "ground_state": {"method": "r²SCAN", "program": "dft", "energy_above_hull_meV_per_atom": 0, "magnetic_order": "none"}, "notes_on_the_results": {"notes": ["Another cut of this face gives 1.43 J/m²."]}, "run_times": {"this_property": ["The learned potential PET-OMat, first guess at the structure, which DFT may not use (6 atoms): 10 s on 4 vCPUs (AMD EPYC).", "The learned potential PET-OMat, screening and relaxations of candidate slabs, 4 runs (at most 112 atoms): from 22 s (1 face) to 2.1 min (14 faces) on 16 vCPUs, summing to 3.8 min.", "r²SCAN relaxation in a fixed cell, 5 runs (cell with vacuum): from 13 s (12 atoms, 81 k-points, 4 steps) to 98 s (48 atoms, 27 k-points, 6 steps) on 16 vCPUs (AMD EPYC), summing to 4.8 min.", "r²SCAN single point, 10 runs: from 10 s (6 atoms, 1,690 k-points) to 2.3 min (48 atoms, 52 k-points, cell with vacuum) on 16 vCPUs, summing to 7.3 min.", "Together these used 4.2 vCPU-hours.", "These runs were for 5 cuts of its faces together."]}}